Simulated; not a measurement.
{"formula": "Zn3CoAl8O16", "space_group": "P-4m2", "property": "refractive index and optical absorption", "method": {"name": "r²SCAN+U by independent particles, moved to HSE06's gap, without excitons, local fields, phonons or spin–orbit coupling", "program": "dft", "known_error": "We have no test on magnets, and in our tests on 54 other crystals with direct gaps over 1.2 eV, it missed the refractive index measured below the gap by 3% on average."}, "notes": ["In a magnet one shift for all transitions is crude, and those within an ion's own shell, which colour many such crystals, are missing.", "But for a few atoms, the crystal's cell is nearly 2 copies of a smaller one. The smaller cell's bands and phonon branches are folded into this one's zone, so a gap may be direct, or a state or mode lie at Γ, only by that folding.", "The onsets share the error of HSE06's gap. In our tests on 44 magnetic insulators of 3d metals, HSE06 missed the measured gap, mostly an edge of absorption, by 0.7 eV on average, and was usually too wide.", "The remaining notes are on the crystal's structure and ground state.", "In our tests on oxides, the gap in r²SCAN with a U missed measured ones by 0.5 eV on average, and was about as often too wide as too narrow.", "r²SCAN+U can choose the wrong magnetic order, or give one to a crystal that really has none."], "structure": {"cell": {"a": 5.718, "c": 8.086}, "sites": [["Zn", "1a", 0, 0, 0], ["Zn", "2g", 0, 0.5, 0.2498], ["Co", "1c", 0.5, 0.5, 0.5], ["Al", "4j", 0.25, 0, 0.3746], ["Al", "4k", 0.2497, 0.5, 0.8753], ["O", "4j", 0.2218, 0, 0.6108], ["O", "4j", 0.2781, 0, 0.1386], ["O", "4k", 0.2206, 0.5, 0.6402], ["O", "4k", 0.2784, 0.5, 0.1109]], "relaxed_in": "r²SCAN+U (U = 2.3 eV on Co)", "starting_structure": "a calculated one from the Alexandria database"}, "values": {"refractive_index_at_long_wavelengths": 1.76, "electronic_permittivity": 3.1, "refractive_index_at_589_nm": 1.78, "birefringence_at_long_wavelengths": 0.0, "birefringence_at_589_nm": 0.0, "abbe_number": 61, "onset_of_direct_absorption_at_1_per_μm_eV": 5.27, "onset_above_band_gap_eV": 0.23, "onset_of_direct_absorption_at_10_per_μm_eV": 6.26, "direct_absorption_at_589_nm_per_μm": 0, "efficiency_of_an_ideal_solar_cell_0.5_μm_thick_by_direct_absorption_percent": 0.0}, "ground_state": {"method": "r²SCAN+U", "program": "dft", "energy_above_hull_meV_per_atom": 0, "magnetic_order": "antiferromagnetic"}, "notes_on_the_results": {"notes": ["Every transition is moved up by 0.83 eV, which makes the least direct gap 5.06 eV, as in HSE06. That is also its band gap, to within 0.02 eV.", "The transition across r²SCAN+U's least direct gap is forbidden or nearly so: its Kane energy 2|p|²/m is under 0.01 eV. The first transition at that point whose mean Kane energy is 1 eV or more lies 0.55 eV higher.", "The polarisations' onsets lie close together: their spread, from where one reaches 1 per μm to where all do, is 0.02 eV.", "Up to 12 eV, the mean ε₂, smoothed, has peaks of 0.18 at 5.3 eV and 1.9 at 9.3 eV."]}, "run_times": {"this_property": ["HSE06 single point with band energies (56 atoms, 16 k-points, bands at 3 k-points, spin-polarised): 2.4 min on 32 vCPUs (AMD EPYC).", "r²SCAN+U single point with independent-particle optics, 2 runs (56 atoms, 75 k-points, spin-polarised): 66 s (1 k-point for the optics, 93 empty bands) and 26 min (141 empty bands) on 16 vCPUs (AMD EPYC).", "Together these used 8.4 vCPU-hours."]}}